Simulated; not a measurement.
{"formula": "BiCdO2Cl", "space_group": "P2_1/m", "property": "a U for most anions' p and metals' d shells, and the gap", "method": {"name": "ACBN0, starting from the crystal as relaxed in r²SCAN+rVV10", "program": "Octopus 16.4; Quantum ESPRESSO 7.5", "run_in": "PBEsol+U by ACBN0", "as_run": ["Octopus calculated a U, less its J, for each shell below, from its own orbitals and occupations by ACBN0, self-consistently in PBEsol, without spin or spin–orbit coupling and with no atom moved."], "by_quantity": ["band gap: PBEsol with ACBN0's U's"], "in_general": "ACBN0 gives most anions' p shells and most metals' filled or filling d shells a U, from their Hartree–Fock energy, self-consistently in PBEsol without spin–orbit coupling. Its orbitals aren't orthogonalised, which can change gaps by 1 eV. A magnet starts from its ground state's order, and its orbitals' states aren't searched. On 67 crystals, four magnetic, our tests missed measured gaps by 0.5 eV on average, and by up to 2.4. Octopus calculates the U's and the bands, and Quantum ESPRESSO checks the gap with the same U's. Our own scripts read the gaps from them."}, "notes": ["Octopus calculated a U, less its J, for each shell below, from its own orbitals and occupations by ACBN0, self-consistently in PBEsol, without spin or spin–orbit coupling and with no atom moved.", "The band edges were sought on the k-mesh, and at the ground state's own edges and nearest valleys."], "values": {"band_gap_by_ACBN0_in_eV": 3.44, "mean_U_of_the_most_electronegative_anion's_p_shell_by_ACBN0_in_eV": 3.5}, "structure": {"cell": {"a": 6.035, "b": 4.132, "c": 7.586, "beta": 101.66}, "sites": [["Bi", "2e", 0.193, 0.25, 0.406], ["Cd", "2e", 0.1616, 0.25, 0.9083], ["O", "2e", 0.956, 0.25, 0.5921], ["O", "2e", 0.9876, 0.25, 0.1467], ["Cl", "2e", 0.5448, 0.25, 0.8171]], "relaxed_in": "r²SCAN+rVV10", "starting_structure": "a measured one from the Crystallography Open Database"}, "notes_on_the_results": {"notes": ["Hubbard U: Bi 5d 15.47, Cd 4d 10.51, Cl 3p 1.28, O1 2p 3.80 and O2 2p 3.27 eV. No other shell gets one. A state counts towards a U by its share on that shell, so the U is smaller, often by half, where the shell's band mixes with another.", "Band gap: those U's give 3.44 eV (Quantum ESPRESSO, which checks it, gives 3.45 eV). It is indirect, and the least direct one is 3.58 eV. In plain PBEsol, on the same structure, the gap is 2.94 eV."]}, "run_times": {"this_calculation": ["Octopus, PBEsol ACBN0 self-consistent DFT+U ground state with a second run without U (10 atoms, 32 k-points, 24×36×46 real-space grid): 11 min on 16 vCPUs (AMD EPYC)."]}}